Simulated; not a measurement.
{"formula": "ScPd2Si", "space_group": "Pnma", "property": "electric field gradients and quadrupole couplings", "method": {"name": "r²SCAN", "program": "our DFT code", "known_error": "In our tests on 74 crystals, 83 quadrupole couplings of various elements lay typically 10% from the measured ones, and within 25% four times in five, though small ones can be far off."}, "notes": ["The gradients are for atoms at rest. Vzz is the tensor's principal value of largest size. A coupling is the size of eQVzz/h, for the isotope's tabulated quadrupole moment Q (Stone, IAEA, INDC(NDS)-0833, 2021).", "The gradient at Pd is what is left of large parts that cancel. In our repeats of gradients over 0.3 × 10²¹ V/m² that passed our other checks, our DFT code's and VASP's sizes differed by over a quarter at 3 of 36 sites of Pd and 12 of 55 of Pt."], "caution": "Some of these results are doubtful; see the notes after them.", "structure": {"cell": {"a": 7.022, "b": 6.937, "c": 5.265}, "sites": [["Sc", "4c", 0.0272, 0.25, 0.1356], ["Pd", "8d", 0.1806, 0.0518, 0.5972], ["Si", "4c", 0.3808, 0.25, 0.8684]], "relaxed_in": "r²SCAN", "starting_structure": "a calculated one from the Open Quantum Materials Database"}, "values": {"sites": {"Sc": {"Vzz_1e21_V_per_m2": 1.7, "asymmetry": 0.91, "Vzz_axis": "along b", "isotope": "45Sc", "quadrupole_coupling_size_MHz": 9.04, "highest_NQR_line_MHz": 1.77}, "Pd": {"Vzz_1e21_V_per_m2": -4.35, "asymmetry": 0.83, "isotope": "105Pd", "quadrupole_coupling_size_MHz": 69.3, "highest_NQR_line_MHz": 18.9}, "Si": {"Vzz_1e21_V_per_m2": 1.61, "asymmetry": 0.4}}}, "ground_state": {"method": "r²SCAN", "program": "our DFT code", "energy_above_hull_meV_per_atom": 0, "magnetic_order": "none"}, "notes_on_the_results": {"notes": ["At Pd and Si, a coarser mesh of k-points may change the gradient by up to a quarter, or by 0.04 × 10²¹ V/m² where it is small.", "Where the asymmetry is near 1, Vzz's sign and axis say little.", "The remaining notes are on the crystal's structure and ground state.", "Learned potentials relaxed some other structures of this formula and put them higher, and DFT didn't calculate them, so one may still be lower."]}, "run_times": {"this_property": ["Our DFT code, r²SCAN single point with electric field gradients, 2 runs (16 atoms): 11 s (350 k-points) and 26 s (756 k-points) on 16 vCPUs (AMD EPYC)."]}}